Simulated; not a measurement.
{"formula": "AsO2", "space_group": "C2/c", "property": "band gap", "method": {"name": "HSE06, without phonons or spin–orbit coupling, but for the values that name the coupling", "program": "dft", "known_error": "In our tests on 150 semiconductors to which it gave 1 to 4 eV, HSE06 missed the measured gap by 0.3 eV on average, and was up to about 1 eV too narrow in ionic ones."}, "notes": ["HSE06's band edges were sought on its k-mesh, at points where the ground state's bands lie at or near their edges, and where its own levels pointed to a narrower gap. So a place that symmetry doesn't fix is usually taken from those bands, and is only rough.", "Coordinates of k are in the reciprocal axes of the conventional cell."], "structure": {"cell": {"a": 11.399, "b": 4.487, "c": 5.03, "beta": 103.14}, "sites": [["As", "4c", 0.25, 0.25, 0], ["As", "4e", 0, 0.1949, 0.25], ["O", "8f", 0.0933, 0.0933, 0.9597], ["O", "8f", 0.1955, 0.4477, 0.6786]], "relaxed_in": "r²SCAN", "starting_structure": "a calculated one from the Open Quantum Materials Database"}, "values": {"band_gap_eV": 3.52, "gap_type": "indirect, but nearly direct", "valence_top_at": "near k = (0, 0.15, 0)", "conduction_bottom_at": "near k = (0.25, 0, 0.08)", "least_direct_gap_eV": 3.54, "least_direct_gap_at": "near k = (0.18, 0, 0.1)", "band_gap_with_spin_orbit_eV": 3.52}, "ground_state": {"method": "r²SCAN", "program": "dft", "energy_above_hull_meV_per_atom": 96, "band_gap_eV": 2.61, "magnetic_order": "none"}, "notes_on_the_results": {"notes": ["At their nearest, the two edges' k-points lie 0.28 Å⁻¹ apart.", "Spin–orbit coupling doesn't change the gap in r²SCAN on this structure, and so is taken not to change HSE06's.", "The remaining notes are on the crystal's structure and ground state.", "The crystal lies 96 meV per atom above another structure of this formula, a measured one (COD 9007637) in space group Pnma, whose strongest bonds, judged by their lengths, form layers."]}, "run_times": {"this_property": ["HSE06 single point with band energies (12 atoms, 75 k-points, bands at 8 k-points): 30 s on 16 vCPUs (Intel Xeon).", "r²SCAN+SOC single point with band energies (12 atoms, 75 k-points, with a search for the band edges over many further k-points): 18 s on 16 vCPUs (AMD EPYC).", "Together these used 13 vCPU-minutes.", "Of these, the runs added for a study of the band edges with spin–orbit coupling (methods run: r²SCAN+SOC) used 4.8 vCPU-minutes.", "A calculation may also rest on runs that weren't added for it."]}}